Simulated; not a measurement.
{"formula": "KYP2O7", "space_group": "P2_1/c", "property": "electric field gradients and quadrupole couplings", "method": {"name": "r²SCAN", "program": "dft", "known_error": "In our tests on 74 crystals, 83 quadrupole couplings of various elements lay typically 10% from the measured ones, and within 25% four times in five, though small ones can be far off."}, "notes": ["The gradients are for atoms at rest. Vzz is the tensor's principal value of largest size. A coupling is the size of eQVzz/h, for the isotope's tabulated quadrupole moment Q (Stone, IAEA, INDC(NDS)-0833, 2021). A site's number counts its element's sites in the structure's order.", "The remaining notes are on the crystal's structure and ground state.", "The gap in r²SCAN is typically 20 to 30% too narrow, by our tests."], "caution": "Some of these results are doubtful; see the notes after them.", "values": {"sites": {"K": {"Vzz_1e21_V_per_m2": -1.41, "asymmetry": 0.8, "Vzz_axis": "at 74° to its shortest bond (to O)", "isotope": "39K", "quadrupole_coupling_size_MHz": 2.05, "highest_NQR_line_MHz": 1.13}, "Y": {"Vzz_1e21_V_per_m2": 4.55, "asymmetry": 0.8}, "P1": {"Vzz_1e21_V_per_m2": 5.12, "asymmetry": 0.08}, "P2": {"Vzz_1e21_V_per_m2": 5.67, "asymmetry": 0.09}, "O1": {"Vzz_1e21_V_per_m2": 8.29, "asymmetry": 0.07, "isotope": "17O", "quadrupole_coupling_size_MHz": 5.13, "highest_NQR_line_MHz": 1.54}, "O2": {"Vzz_1e21_V_per_m2": 8.37, "asymmetry": 0.18, "isotope": "17O", "quadrupole_coupling_size_MHz": 5.18, "highest_NQR_line_MHz": 1.54}, "O3": {"Vzz_1e21_V_per_m2": 8.54, "asymmetry": 0.22, "isotope": "17O", "quadrupole_coupling_size_MHz": 5.28, "highest_NQR_line_MHz": 1.57}, "O4": {"Vzz_1e21_V_per_m2": 8.64, "asymmetry": 0.05, "isotope": "17O", "quadrupole_coupling_size_MHz": 5.35, "highest_NQR_line_MHz": 1.6}, "O5": {"Vzz_1e21_V_per_m2": 12.9, "asymmetry": 0.52, "isotope": "17O", "quadrupole_coupling_size_MHz": 7.97, "highest_NQR_line_MHz": 2.28}, "O6": {"Vzz_1e21_V_per_m2": 8.31, "asymmetry": 0.15, "isotope": "17O", "quadrupole_coupling_size_MHz": 5.15, "highest_NQR_line_MHz": 1.54}, "O7": {"Vzz_1e21_V_per_m2": 8.6, "asymmetry": 0.19, "isotope": "17O", "quadrupole_coupling_size_MHz": 5.32, "highest_NQR_line_MHz": 1.59}}}, "structure": {"cell": {"a": 7.596, "b": 10.992, "c": 8.632, "beta": 107.6}, "sites": [["K", "4e", 0.1715, 0.1799, 0.0739], ["Y", "4e", 0.231, 0.5933, 0.2502], ["P", "4e", 0.1278, 0.6052, 0.8088], ["P", "4e", 0.4448, 0.6455, 0.6937], ["O", "4e", 0.0128, 0.5042, 0.7052], ["O", "4e", 0.0676, 0.7302, 0.7348], ["O", "4e", 0.128, 0.5982, 0.983], ["O", "4e", 0.334, 0.6152, 0.5205], ["O", "4e", 0.3376, 0.582, 0.8093], ["O", "4e", 0.365, 0.0876, 0.7553], ["O", "4e", 0.4584, 0.7196, 0.2341]], "relaxed_in": "r²SCAN", "starting_structure": "a calculated one from the Materials Project"}, "ground_state": {"method": "r²SCAN", "program": "dft", "energy_above_hull_meV_per_atom": 10, "magnetic_order": "none"}, "notes_on_the_results": {"notes": ["Where the asymmetry is near 1, Vzz's sign and axis say little."]}, "run_times": {"this_property": ["r²SCAN single point with electric field gradients (44 atoms, 60 k-points): 22 s on 16 vCPUs (AMD EPYC)."]}}